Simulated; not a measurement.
{"formula": "C28H34N8O8S2", "space_group": "P-1", "property": "electric field gradients and quadrupole couplings", "method": {"name": "r²SCAN+rVV10", "program": "dft", "known_error": "In our tests on 74 crystals, 83 quadrupole couplings of various elements lay typically 10% from the measured ones, and within 25% four times in five, though small ones can be far off."}, "notes": ["The gradients are for atoms at rest. Vzz is the tensor's principal value of largest size. A coupling is the size of eQVzz/h, for the isotope's tabulated quadrupole moment Q (Stone, IAEA, INDC(NDS)-0833, 2021). A site's number counts its element's sites in the structure's order.", "Our tests had no ²H, and no ¹⁴N in a molecule. Where water or a CH₃, NH₃ or NH₄ group turns, a measured coupling is an average, and can be far smaller.", "The remaining notes are on the crystal's structure and ground state.", "In a crystal of molecules, the gap in r²SCAN+rVV10 was typically 35 to 45% narrower than by G₀W₀ in our tests."], "structure": {"cell": {"a": 6.039, "b": 7.249, "c": 17.479, "alpha": 88.76, "beta": 98.18, "gamma": 97.16}, "sites": [["C", "2i", -0.0013, 0.263, 0.303], ["C", "2i", 0.0433, 0.6771, 0.6264], ["C", "2i", 0.0632, 0.2429, 0.0771], ["C", "2i", 0.1254, 0.4359, 0.4205], ["C", "2i", 0.127, 0.2462, 0.7309], ["C", "2i", 0.1425, 0.1994, 0.6559], ["C", "2i", 0.2081, 0.3145, 0.2785], ["C", "2i", 0.3011, 0.2162, 0.7897], ["C", "2i", 0.3363, 0.4843, 0.3965], ["C", "2i", 0.3314, 0.1235, 0.6389], ["C", "2i", 0.3767, 0.4249, 0.3253], ["C", "2i", 0.4756, 0.9846, 0.457], ["C", "2i", 0.4946, 0.9067, 0.3024], ["C", "2i", 0.4891, 0.1404, 0.7731], ["H", "2i", -0.0191, 0.306, 0.744], ["H", "2i", 0.0111, 0.2211, 0.6089], ["H", "2i", 0.0641, 0.5241, 0.0781], ["H", "2i", 0.1317, 0.8234, 0.7338], ["H", "2i", 0.1132, 0.9718, 0.0771], ["H", "2i", 0.2048, 0.7148, 0.6066], ["H", "2i", 0.2357, 0.9238, 0.9217], ["H", "2i", 0.2393, 0.6871, 0.9049], ["H", "2i", 0.2407, 0.2672, 0.2232], ["H", "2i", 0.3263, 0.4487, 0.0791], ["H", "2i", 0.3187, 0.1261, 0.0419], ["H", "2i", 0.3264, 0.8825, 0.443], ["H", "2i", 0.3473, 0.9656, 0.3145], ["H", "2i", 0.3765, 0.8822, 0.181], ["H", "2i", 0.4664, 0.5686, 0.4343], ["H", "2i", 0.4461, 0.1153, 0.4268], ["H", "2i", 0.4611, 0.5348, 0.6938], ["O", "2i", 0.0476, 0.2545, 0.8945], ["O", "2i", 0.3306, 0.0842, 0.5636], ["O", "2i", 0.3749, 0.4831, 0.8906], ["O", "2i", 0.4257, 0.1685, 0.936], ["N", "2i", 0.099, 0.5115, 0.4919], ["N", "2i", 0.1507, 0.795, 0.9114], ["N", "2i", 0.1554, 0.4179, 0.0721], ["N", "2i", 0.1889, 0.1044, 0.0732], ["S", "2i", 0.2869, 0.2849, 0.8848]], "relaxed_in": "r²SCAN+rVV10", "starting_structure": "a measured one from the Crystallography Open Database"}, "values": {"sites": {"C1": {"Vzz_1e21_V_per_m2": 3.18, "asymmetry": 0.04}, "C2": {"Vzz_1e21_V_per_m2": 3.08, "asymmetry": 0.13}, "C3": {"Vzz_1e21_V_per_m2": 2.9, "asymmetry": 0.07}, "C4": {"Vzz_1e21_V_per_m2": -2.51, "asymmetry": 0.6}, "C5": {"Vzz_1e21_V_per_m2": 3.1, "asymmetry": 0.15}, "C6": {"Vzz_1e21_V_per_m2": 2.16, "asymmetry": 0.26}, "C7": {"Vzz_1e21_V_per_m2": 3.27, "asymmetry": 0.09}, "C8": {"Vzz_1e21_V_per_m2": -1.8, "asymmetry": 0.16}, "C9": {"Vzz_1e21_V_per_m2": 3.24, "asymmetry": 0.15}, "C10": {"Vzz_1e21_V_per_m2": -3.66, "asymmetry": 0.07}, "C11": {"Vzz_1e21_V_per_m2": 3.11, "asymmetry": 0.05}, "C12": {"Vzz_1e21_V_per_m2": 4.16, "asymmetry": 0.17}, "C13": {"Vzz_1e21_V_per_m2": 1.95, "asymmetry": 0.21}, "C14": {"Vzz_1e21_V_per_m2": 3.2, "asymmetry": 0.15}, "H1": {"Vzz_1e21_V_per_m2": 2.83, "asymmetry": 0.06, "isotope": "2H", "quadrupole_coupling_size_MHz": 0.196, "highest_NQR_line_MHz": 0.15}, "H2": {"Vzz_1e21_V_per_m2": 2.94, "asymmetry": 0.06, "isotope": "2H", "quadrupole_coupling_size_MHz": 0.203, "highest_NQR_line_MHz": 0.155}, "H3": {"Vzz_1e21_V_per_m2": 3.22, "asymmetry": 0.19, "isotope": "2H", "quadrupole_coupling_size_MHz": 0.223, "highest_NQR_line_MHz": 0.178}, "H4": {"Vzz_1e21_V_per_m2": 2.85, "asymmetry": 0.05, "isotope": "2H", "quadrupole_coupling_size_MHz": 0.197, "highest_NQR_line_MHz": 0.15}, "H5": {"Vzz_1e21_V_per_m2": 3.19, "asymmetry": 0.19, "isotope": "2H", "quadrupole_coupling_size_MHz": 0.221, "highest_NQR_line_MHz": 0.176}, "H6": {"Vzz_1e21_V_per_m2": 2.91, "asymmetry": 0.04, "isotope": "2H", "quadrupole_coupling_size_MHz": 0.201, "highest_NQR_line_MHz": 0.153}, "H7": {"Vzz_1e21_V_per_m2": 3.32, "asymmetry": 0.19, "isotope": "2H", "quadrupole_coupling_size_MHz": 0.229, "highest_NQR_line_MHz": 0.183}, "H8": {"Vzz_1e21_V_per_m2": 3.12, "asymmetry": 0.22, "isotope": "2H", "quadrupole_coupling_size_MHz": 0.215, "highest_NQR_line_MHz": 0.173}, "H9": {"Vzz_1e21_V_per_m2": 2.89, "asymmetry": 0.05, "isotope": "2H", "quadrupole_coupling_size_MHz": 0.199, "highest_NQR_line_MHz": 0.152}, "H10": {"Vzz_1e21_V_per_m2": 3.11, "asymmetry": 0.21, "isotope": "2H", "quadrupole_coupling_size_MHz": 0.215, "highest_NQR_line_MHz": 0.172}, "H11": {"Vzz_1e21_V_per_m2": 3.44, "asymmetry": 0.18, "isotope": "2H", "quadrupole_coupling_size_MHz": 0.238, "highest_NQR_line_MHz": 0.189}, "H12": {"Vzz_1e21_V_per_m2": 2.65, "asymmetry": 0.06, "isotope": "2H", "quadrupole_coupling_size_MHz": 0.183, "highest_NQR_line_MHz": 0.14}, "H13": {"Vzz_1e21_V_per_m2": 2.89, "asymmetry": 0.09, "isotope": "2H", "quadrupole_coupling_size_MHz": 0.2, "highest_NQR_line_MHz": 0.154}, "H14": {"Vzz_1e21_V_per_m2": 2.85, "asymmetry": 0.06, "isotope": "2H", "quadrupole_coupling_size_MHz": 0.197, "highest_NQR_line_MHz": 0.151}, "H15": {"Vzz_1e21_V_per_m2": 2.84, "asymmetry": 0.05, "isotope": "2H", "quadrupole_coupling_size_MHz": 0.196, "highest_NQR_line_MHz": 0.15}, "H16": {"Vzz_1e21_V_per_m2": 2.59, "asymmetry": 0.06, "isotope": "2H", "quadrupole_coupling_size_MHz": 0.179, "highest_NQR_line_MHz": 0.137}, "H17": {"Vzz_1e21_V_per_m2": 2.85, "asymmetry": 0.05, "isotope": "2H", "quadrupole_coupling_size_MHz": 0.197, "highest_NQR_line_MHz": 0.15}, "O1": {"Vzz_1e21_V_per_m2": 12.4, "asymmetry": 0.03, "isotope": "17O", "quadrupole_coupling_size_MHz": 7.67, "highest_NQR_line_MHz": 2.3}, "O2": {"Vzz_1e21_V_per_m2": 17.2, "asymmetry": 0.7, "isotope": "17O", "quadrupole_coupling_size_MHz": 10.6, "highest_NQR_line_MHz": 2.96}, "O3": {"Vzz_1e21_V_per_m2": 12.6, "asymmetry": 0.02, "isotope": "17O", "quadrupole_coupling_size_MHz": 7.79, "highest_NQR_line_MHz": 2.34}, "O4": {"Vzz_1e21_V_per_m2": 12.2, "asymmetry": 0.05, "isotope": "17O", "quadrupole_coupling_size_MHz": 7.52, "highest_NQR_line_MHz": 2.26}, "N1": {"Vzz_1e21_V_per_m2": -10.7, "asymmetry": 0.34, "Vzz_axis": "at 59° to its shortest bond (to N)", "isotope": "14N", "quadrupole_coupling_size_MHz": 5.29, "highest_NQR_line_MHz": 4.42}, "N2": {"Vzz_1e21_V_per_m2": -7.62, "asymmetry": 0.41, "Vzz_axis": "at 85° to the line to its nearest atom, an H", "isotope": "14N", "quadrupole_coupling_size_MHz": 3.77, "highest_NQR_line_MHz": 3.21}, "N3": {"Vzz_1e21_V_per_m2": -7.38, "asymmetry": 0.45, "Vzz_axis": "at 83° to the line to its nearest atom, an H", "isotope": "14N", "quadrupole_coupling_size_MHz": 3.65, "highest_NQR_line_MHz": 3.15}, "N4": {"Vzz_1e21_V_per_m2": -8.05, "asymmetry": 0.37, "Vzz_axis": "at 80° to the line to its nearest atom, an H", "isotope": "14N", "quadrupole_coupling_size_MHz": 3.98, "highest_NQR_line_MHz": 3.35}, "S": {"Vzz_1e21_V_per_m2": -1.6, "asymmetry": 0.33, "isotope": "33S", "quadrupole_coupling_size_MHz": 2.68, "highest_NQR_line_MHz": 1.37}}}, "ground_state": {"method": "r²SCAN+rVV10", "program": "dft", "energy_above_hull_meV_per_atom": 194, "magnetic_order": "none"}, "notes_on_the_results": {"notes": ["By Löwdin's projections, N1's p orbital along the axis of Vzz holds 1.56 electrons, and the two across it 1.06 each on average; N2's p orbital along the axis of Vzz holds 1.67 electrons, and the two across it 1.29 each on average; N4's p orbital along the axis of Vzz holds 1.69 electrons, and the two across it 1.28 each on average. These counts move charge from anions to cations, so they compare only between sites with like neighbours, and to about 0.03 electron. In our tests such counts followed large changes of a gradient, but not always those of about 10%."]}, "run_times": {"this_property": ["r²SCAN+rVV10 single point with electric field gradients (80 atoms, 60 k-points): 34 s on 16 vCPUs (AMD EPYC).", "r²SCAN+rVV10 single point (80 atoms, 60 k-points): 47 s on 16 vCPUs (AMD EPYC).", "Together these used 22 vCPU-minutes."]}}